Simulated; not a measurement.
{"formula": "Ag3OsBr2F6", "space_group": "C2/m", "property": "magnetic ground state among collinear orders", "method": {"name": "r²SCAN", "program": "dft", "known_error": "On insulators without a U in our tests, it told rightly whether a magnet has a net moment or is an antiferromagnet in 124 of 135, missed measured ordered moments by 0.4 μB on average, and gave an order to 9 of 22 that really have none. Its competing phases and elements may have used any of our builds. Put on one zero, their energies agreed within 0.13 meV per atom in nine of ten, but about one magnetic run in fifty ended in another state."}, "notes": ["The moments are spins alone, and a site's is that within a sphere whose radius is about 0.4 of its atom's shortest bond. That holds only a third to three quarters of a 4d or 5d ion's spin.", "A label such as F1 counts that element's sites, in the structure's order.", "The values with spin–orbit coupling rest on a further run, with no atom moved and the spins started along c. All the others leave it out.", "With spin–orbit coupling a gap in r²SCAN is usually too narrow, so it needn't be nearer the real one than the gap without.", "The magnetic orders were compared without spin–orbit coupling, which is strong on Os, and can change which is lowest."], "caution": "Some of these results are doubtful; see the notes after them.", "values": {"magnetic_order": "antiferromagnetic", "kind_of_order_is_decided_in_this_method": true, "net_moment_μB_per_formula_unit": 0.0, "site_moments_μB": {"Os": [1.38, -1.38], "F1": [0.12, -0.12], "F2": [0.11, -0.11]}, "with_spin_orbit": {"sizes_of_spin_moments_μB": {"Os": 1.34}}, "without_it_on_the_same_k_points": {"sizes_of_spin_moments_μB": {"Os": 1.38}}, "list_of_orders": [{"order": "the ground state's order (spins opposed in all of the Os–Os pairs at 4.65 Å, none at 7.05 Å and all at 7.70 Å)", "energy_meV_per_magnetic_atom": -2.2}, {"order": "spins opposed in all of the Os–Os pairs at 4.65 Å, all at 7.05 Å and half at 7.70 Å", "energy_meV_per_magnetic_atom": -1.8}, {"order": "spins opposed in all of the Os–Os pairs at 4.65 Å, none at 7.05 Å and none at 7.70 Å", "energy_meV_per_magnetic_atom": -1.5}, {"order": "spins opposed in none of the Os–Os pairs at 4.65 Å, none at 7.05 Å and all at 7.70 Å", "energy_meV_per_magnetic_atom": -1.2}, {"order": "parallel spins", "energy_meV_per_magnetic_atom": 0}]}, "structure": {"cell": {"a": 13.687, "b": 7.046, "c": 4.649, "beta": 91.29}, "sites": [["Ag", "2a", 0, 0, 0], ["Ag", "4f", 0.25, 0.25, 0.5], ["Os", "2d", 0, 0.5, 0.5], ["Br", "4i", 0.1867, 0, 0.1353], ["F", "4i", 0.3876, 0, 0.7289], ["F", "8j", 0.0603, 0.3069, 0.725]], "relaxed_in": "r²SCAN", "starting_structure": "a calculated one from the Alexandria database"}, "ground_state": {"method": "r²SCAN", "program": "dft", "energy_above_hull_meV_per_atom": 0}, "notes_on_the_results": {"notes": ["By their coarse meshes of k-points, the list's energies can be several meV off.", "Spins are opposed in all of the Os–Os pairs at 4.65 Å.", "This is the lowest state found from 11 collinear starts. The list's distances and energies, per Os, are from rougher runs with fewer k-points, on the structure relaxed from parallel spins. With the full k-points, and relaxed only where that promised a gain, this state lies 2.2 meV per Os below parallel spins. Relaxing this order promised next to no gain, so its structure is the one to which the parallel start relaxed. The list leaves out further states, from −0.8 up.", "Without a U, the gap in r²SCAN of a compound with moments on an open d shell can be several times too narrow."]}}